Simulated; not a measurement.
{"formula": "Ta4N5", "space_group": "I4/m", "property": "lattice thermal conductivity", "of": {"temperature_K": 300}, "method": {"name": "the phonons' Boltzmann equation with three-phonon, four-phonon and isotope scattering but none by electrons, and wave-like tunnelling between branches, on forces from r²SCAN", "program": "The DFT code, phono3py 4.13 and FourPhonon 1.3, with our own scripts for the force constants", "known_error": "In our test on six metals, against the lattice's part in published calculations that have the electrons' scattering, three came within 15% and three were about 2 to 4 times too high, and four carbides and nitrides that we checked for their high values were 4 to 9 times too high."}, "notes": ["The conductivity is a mean over directions, for the perfect lattice as it is at 0 K, whether or not that survives to this temperature.", "The force constants were fitted to the forces in 132 randomly displaced supercells, without the long-range forces of Born charges, which need a gap.", "In r²SCAN the crystal has no gap, or one of under 0.1 eV. Heat that electrons carry, which is most of a good metal's, is left out, and so is their scattering of phonons. In our test, InAs, InSb and black phosphorus, whose calculated gaps are under 0.1 eV, came within 13% of their measured conductivities. Cu, TiC and θ-TaN came within 15% of the lattice's part in published calculations that have that scattering, but W was 4 times as high. Al was about 2 to 3.5 times as high as published even without it. TiN, HfN, TaC and NbC, which were checked for their high values, were 4 to 9 times as high as published lattice parts.", "The strongest bonds set the cubic forces' share, which says little of a loosely held atom.", "The carriers' medians are weighted by the heat that each mode carries, and that of the free path needn't be the product of the other two. These medians follow whichever modes still carry the heat, so more scattering can raise them.", "Branches are counted from the lowest at each wavevector.", "The phonons' mesh has 1,078 wavevectors, and a listed mode's share of the heat is that of all its equivalent wavevectors together. The modes nearest Γ also stand for the longer waves that the mesh misses, so their shares, and those of the lowest frequencies, depend on the mesh.", "Tunnelling between branches is in the conductivity, and is left out of the shares of the heat and of the medians. Tunnelling isn't calculated again for any figure in grains, with one isotope or without four-phonon scattering.", "The grains' walls are taken to scatter every phonon.", "The heat capacity and the diffusivity too are the vibrations' alone.", "The supercells' electrons are smeared by 0.2 eV, which weakens any anomaly that comes from the Fermi surface.", "Wavevectors q are in the reciprocal axes of the conventional cell.", "The values leave out spin–orbit coupling."], "structure": {"cell": {"a": 6.862, "c": 4.267}, "sites": [["Ta", "8h", 0.1055, 0.2832, 0], ["N", "2a", 0, 0, 0], ["N", "8h", 0.1915, 0.5916, 0]], "relaxed_in": "r²SCAN", "starting_structure": "a calculated one from the Materials Project"}, "values": {"conductivity_W_per_m_K": 17, "conductivity_by_axis_W_per_m_K": {"a": 15, "b": 15, "c": 23}, "isotopically_pure_conductivity_W_per_m_K": 17, "conductivity_in_100_nm_grains_W_per_m_K": 9.5, "lattice_thermal_diffusivity_mm2_per_s": 6.3, "isochoric_heat_capacity_MJ_per_m3_K": 2.77, "heat_carriers": {"median_free_path_nm": 77, "median_speed_km_per_s": 2.8, "median_lifetime_ps": 27, "percent_of_heat_capacity_that_carries_half_the_heat": 1.3}, "frequency_below_which_heat_is_carried_cm-1": {"50%": 84, "90%": 158}, "percent_of_heat_by_frequency_cm-1": {"0 to 40": 18, "40 to 60": 11, "60 to 80": 19, "80 to 100": 13, "100 to 120": 6, "120 to 140": 15, "140 to 160": 11, "160 to 180": 5, "over 180": 4}, "percent_of_heat_by_branch": {"1": 29, "2": 16, "3": 16, "4": 5, "5": 3, "6": 5, "7 to 27": 26}, "modes_that_carry_the_most_heat": [{"branch": 1, "at": "q = (1/7, 0, 0)", "equivalent_wavevectors": 4, "frequency_cm-1": 23, "speed_km_per_s": 3.2, "lifetime_ps": 280, "percent_of_heat": 4.7}, {"branch": 3, "at": "q = (1/7, 0, 1/11)", "equivalent_wavevectors": 8, "frequency_cm-1": 63, "speed_km_per_s": 6.1, "lifetime_ps": 36, "percent_of_heat": 3.8}, {"branch": 3, "at": "q = (1/7, 1/7, 1/11)", "equivalent_wavevectors": 8, "frequency_cm-1": 73, "speed_km_per_s": 5.5, "lifetime_ps": 48, "percent_of_heat": 3.7}, {"branch": 2, "at": "q = (1/7, 0, 0)", "equivalent_wavevectors": 4, "frequency_cm-1": 25, "speed_km_per_s": 4.2, "lifetime_ps": 120, "percent_of_heat": 3.2}, {"branch": 1, "at": "q = (0, 0, 1/11)", "equivalent_wavevectors": 2, "frequency_cm-1": 23, "speed_km_per_s": 3.2, "lifetime_ps": 290, "percent_of_heat": 2.4}, {"branch": 2, "at": "q = (0, 0, 1/11)", "equivalent_wavevectors": 2, "frequency_cm-1": 23, "speed_km_per_s": 3.2, "lifetime_ps": 290, "percent_of_heat": 2.4}, {"branch": 1, "at": "q = (1/7, 0, 1/11)", "equivalent_wavevectors": 8, "frequency_cm-1": 33, "speed_km_per_s": 3.5, "lifetime_ps": 69, "percent_of_heat": 2.3}, {"branch": 1, "at": "q = (1/7, 1/7, 0)", "equivalent_wavevectors": 4, "frequency_cm-1": 32, "speed_km_per_s": 3.2, "lifetime_ps": 130, "percent_of_heat": 1.9}], "heat_capacity_weighted_anharmonic_linewidth_percent_of_frequency": 0.93, "cubic_forces_at_classical_thermal_displacements_percent_of_harmonic": 13, "four_phonon_percent_of_heat_carrying_phonons_scattering": 9, "tunnelling_percent_of_conductivity": 1}, "ground_state": {"method": "r²SCAN", "program": "dft", "energy_above_hull_meV_per_atom": 52, "magnetic_order": "none"}, "notes_on_the_results": {"notes": ["The conductivity would be 12% higher without four-phonon scattering, and 1% lower in the relaxation-time approximation.", "Our own correction for the longest sound waves, which phono3py's mesh samples poorly, gives 11% of the conductivity.", "A separate calculation of its harmonic spectrum, by frozen waves, found no imaginary mode at its own wavevectors."]}, "run_times": {"this_property": ["Drawing of randomly displaced supercells: 1 s on 4 vCPUs (AMD EPYC).", "r²SCAN single point, 136 runs: from 8 s (27 atoms, 48 k-points) to 52 s (45 atoms, 98 k-points) on 16 vCPUs (AMD EPYC), summing to 44 min.", "phono3py and FourPhonon, phonon Boltzmann transport with three-phonon scattering and randomly sampled four-phonon processes, after a fit of force constants to given forces (9 atoms, 1,078 three-phonon q-points): 2.5 min on 16 vCPUs (Intel Xeon).", "Together these used 12 vCPU-hours."]}}